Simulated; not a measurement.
{"formula": "Ru9Zn7Sb8", "space_group": "Fm-3m", "property": "optical response and colour of a metal", "method": {"name": "r²SCAN", "program": "dft", "known_error": "In our tests on 21 metals, its reflectance near 633 nm missed the measured one by 4 percentage points in the median, but by 19 to 28 in copper, TiN and AuAl₂, and in an earlier test by 38 in VN."}, "notes": ["The spectrum is that of independent particles, without local fields or spin–orbit coupling. The free electrons' damping isn't calculated, but taken as 0.1 eV. The transitions between bands are smeared by 0.1 eV, and their lifetimes, which would smooth peaks and dips, are left out.", "A reflectance is a flat surface's at normal incidence, and the colour is that of its mirror reflection in daylight. They and ε are means over polarisations. The film is free-standing and has that mean ε, and the sunlight is AM1.5G. The sphere is far smaller than the wavelength, and a value for a range is a mean over photon energy. The dip is the lowest clear local minimum from 390 to 750 nm, and its place is only rough.", "The lowest plasmon is taken as the first energy at which ε₁ rises through zero with an ε₂ under 2, or under 5 if that zero is sharp. The strongest peak of energy loss can lie far higher. Over 8 eV ε₁ often grazes zero, so the plasmon can be many eV wide, and another zero could have counted. Its energy hasn't been tested against measurement."], "values": {"unscreened_plasma_energy_of_free_electrons_eV": 2.02, "lowest_plasmon_eV": 19.62, "interband_onset_eV": null, "reflectance_percent": {"450 nm": 45, "550 nm": 44, "633 nm": 40, "650 nm": 39}, "permittivity_at_633_nm": {"ε1": 12, "ε2": 11}, "dip_in_reflectance": {"wavelength_nm": 740, "reflectance_percent": 38}, "interband_ε2": {"0.5 eV": 49, "0.75 eV": 26, "1 eV": 24, "1.25 eV": 21, "1.5 eV": 14, "2 eV": 12, "3 eV": 14, "5 eV": 14}, "colour_CIELAB": {"L*": 72, "a*": -3, "b*": -2, "C*": 3}, "sunlight_absorbed_by_an_opaque_piece_percent": 53, "daylight_through_a_10_nm_film_percent": 27, "absorption_of_a_small_sphere_in_water_um2_per_um3": {"400 to 700 nm": 11, "700 to 1350 nm": 6.4}, "mean_interband_ε2_from_800_to_2500_nm": 24}, "structure": {"cell": {"a": 11.904}, "sites": [["Ru", "4a", 0, 0, 0], ["Ru", "32f", 0.3765, 0.3765, 0.3765], ["Zn", "4b", 0.5, 0.5, 0.5], ["Zn", "24d", 0, 0.25, 0.25], ["Sb", "8c", 0.25, 0.25, 0.25], ["Sb", "24e", 0.2263, 0, 0]], "relaxed_in": "r²SCAN", "starting_structure": "a measured one from the Crystallography Open Database"}, "ground_state": {"method": "r²SCAN", "program": "dft", "energy_above_hull_meV_per_atom": 0, "magnetic_order": "none"}, "notes_on_the_results": {"notes": ["The mean ε₁ first rises through zero at 0.21 eV, but with an ε₂ of 103 that is too damped to count as a plasmon. The lowest zero that is sharp, or has little loss, is the plasmon at 19.62 eV.", "Up to 8 eV, the mean ε₂ of the transitions between bands has local peaks of 17 at 2.5 eV and 15 at 5.2 eV. It is already over 1 at 0.3 eV, the lowest energy that is looked at, so no onset is given. A clear window, in which it stays under 1 just above the plasmon, is looked for only where the plasmon lies under 5 eV.", "Between 0.5 and 5 eV, a small sphere of it in water absorbs with its most prominent peak at 4.16 eV, where its cross-section for each volume is 34 μm² per μm³ and ε is 2.4 + 9.2i. The sphere's plasmon needs ε₁ near −3.5 and a small ε₂."]}, "run_times": {"this_property": ["r²SCAN single point with independent-particle optics (24 atoms, 5×5×5 k-mesh, 169 empty bands): 32 min on 4 vCPUs (AMD EPYC)."]}}